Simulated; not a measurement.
{"formula": "Cs2AgPdCl5", "space_group": "P4/mmm", "property": "effective masses", "method": {"name": "r²SCAN+rVV10 without spin–orbit coupling or phonons, as the bare bands' conductivity masses, averaged over each edge's carriers at 300 K", "program": "The DFT code and BoltzTraP2 26.3.1"}, "notes": ["A carrier's mass is the harmonic mean over directions.", "The distance to the next band is the least at one k-point, among the states within 0.1 eV of the edge.", "The remaining notes are on the crystal's structure and ground state.", "r²SCAN+rVV10 puts Cu's and Ag's filled d levels too high, so such a compound's gap is typically 1 to 2 eV too narrow, and can close."], "caution": "Some of these results are doubtful; see the notes after them.", "structure": {"cell": {"a": 7.259, "c": 4.954}, "sites": [["Cs", "2e", 0, 0.5, 0.5], ["Ag", "1a", 0, 0, 0], ["Pd", "1c", 0.5, 0.5, 0], ["Cl", "1b", 0, 0, 0.5], ["Cl", "4j", 0.2736, 0.2736, 0]], "relaxed_in": "r²SCAN+rVV10", "starting_structure": "a calculated one from the Open Quantum Materials Database"}, "values": {"electron_mass_mₑ": 0.51, "electron_masses_by_direction_mₑ": {"in the ab plane": 0.49, "along c": 0.53}, "electron_density_of_states_mass_mₑ": 0.5, "effective_density_of_conduction_states_at_300_K_per_cm3": 8.7e+18, "conduction_bottom_at": "M", "distance_to_the_next_conduction_band_eV": 4.34, "hole_mass_mₑ": 0.51, "hole_masses_by_direction_mₑ": {"in the ab plane": 0.46, "along c": 0.67}, "hole_density_of_states_mass_mₑ": 0.99, "effective_density_of_valence_states_at_300_K_per_cm3": 2.5e+19, "valence_top_at": "R", "distance_to_the_next_valence_band_eV": 0.59}, "ground_state": {"method": "r²SCAN+rVV10", "program": "dft", "energy_above_hull_meV_per_atom": 0, "magnetic_order": "none"}, "notes_on_the_results": {"notes": ["The gap of these bands, 0.65 eV, is well under HSE06's with spin–orbit coupling, 1.49, so their edges may be other states than the real ones, or have other shapes."], "on_the_method": {"known_error": "These bands' gap is far from HSE06's, which our tests don't cover, and a light band's mass can then be off by a factor of two or more."}}, "run_times": {"this_property": ["r²SCAN+rVV10 single point with band energies (9 atoms, 90 k-points, bands at 33 k-points): 11 s on 4 vCPUs (AMD EPYC).", "r²SCAN+rVV10 single point with band energies, 5 runs (9 atoms, 90 k-points): from 7 s (bands at 112 k-points) to 26 s (bands at 320 k-points) on 16 vCPUs, summing to 63 s.", "BoltzTraP2, band interpolation and Boltzmann transport (9 atoms, 2 bands, 476 irreducible k-points): 9 s on 4 vCPUs (Intel Xeon).", "Together these used 18 vCPU-minutes."]}}